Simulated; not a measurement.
{"formula": "BaMgGa3", "space_group": "I-4m2", "property": "optical response and colour of a metal", "method": {"name": "r²SCAN", "program": "dft", "known_error": "In our tests on 21 metals, its reflectance near 633 nm missed the measured one by 4 percentage points in the median, but by 19 to 28 in copper, TiN and AuAl₂, and in an earlier test by 38 in VN."}, "notes": ["The spectrum is that of independent particles, without local fields or spin–orbit coupling. The free electrons' damping isn't calculated, but taken as 0.1 eV. The transitions between bands are smeared by 0.1 eV, and their lifetimes, which would smooth peaks and dips, are left out.", "A reflectance is a flat surface's at normal incidence, and the colour is that of its mirror reflection in daylight. They and ε are means over polarisations. The film is free-standing and has that mean ε, and the sunlight is AM1.5G. The sphere is far smaller than the wavelength, and a value for a range is a mean over photon energy.", "The lowest plasmon is taken as the first energy at which ε₁ rises through zero with an ε₂ under 2, or under 5 if that zero is sharp. The strongest peak of energy loss can lie far higher. Over 8 eV ε₁ often grazes zero, so the plasmon can be many eV wide, and another zero could have counted. Its energy hasn't been tested against measurement."], "structure": {"cell": {"a": 4.543, "c": 11.481}, "sites": [["Ba", "2a", 0, 0, 0], ["Mg", "2c", 0, 0.5, 0.25], ["Ga", "2d", 0, 0.5, 0.75], ["Ga", "4e", 0, 0, 0.3854]], "relaxed_in": "r²SCAN", "starting_structure": "a calculated one from the Alexandria database"}, "values": {"unscreened_plasma_energy_of_free_electrons_eV": 4.05, "least_unscreened_plasma_energy_over_polarisations_eV": 3.25, "polarisation_of_plasmon_and_onset": "across c", "lowest_plasmon_eV": 11.69, "interband_onset_eV": null, "reflectance_percent": {"450 nm": 58, "550 nm": 56, "633 nm": 56, "650 nm": 56}, "permittivity_at_633_nm": {"ε1": 1.6, "ε2": 25}, "interband_ε2": {"0.5 eV": 34, "0.75 eV": 30, "1 eV": 27, "1.25 eV": 23, "1.5 eV": 23, "2 eV": 24, "3 eV": 16, "5 eV": 5.0}, "colour_CIELAB": {"L*": 80, "a*": 0, "b*": -2, "C*": 2}, "sunlight_absorbed_by_an_opaque_piece_percent": 43, "daylight_through_a_10_nm_film_percent": 19, "width_of_hyperbolic_range_eV": 0.0, "absorption_of_a_small_sphere_in_water_um2_per_um3": {"400 to 700 nm": 13, "700 to 1350 nm": 5.5}, "mean_interband_ε2_from_800_to_2500_nm": 27}, "ground_state": {"method": "r²SCAN", "program": "dft", "energy_above_hull_meV_per_atom": 0, "magnetic_order": "none"}, "notes_on_the_results": {"notes": ["The free electrons' plasma energy is 4.05 eV (4.4 across c and 3.3 along c). The plasmon is given for light polarised across c, where the crystal conducts best. That polarisation's ε₁ first rises through zero at 1.10 eV, but with an ε₂ of 17 that is too damped to count as a plasmon. The lowest zero that is sharp, or has little loss, is the plasmon at 11.69 eV.", "Up to 8 eV, the mean ε₂ of the transitions between bands has a local peak of 35 at 0.6 eV. For light polarised across c, the ε₂ of the transitions between bands is already over 1 at 0.3 eV, the lowest energy that is looked at, so no onset is given. A clear window, in which it stays under 1 just above the plasmon, is looked for only where the plasmon lies under 5 eV.", "At 633 nm, by axis, ε is 4.0 + 25i across c and −3.1 + 24i along c. Depending on the polarisation, it reflects 55% across c and 59% along c, a contrast of 4 points.", "The absorption of a small sphere of it in water has no strong, clear peak between 0.5 and 5 eV, but rises to 98 μm² per μm³ by 5 eV. The sphere's plasmon needs ε₁ near −3.5 and a small ε₂.", "From 1.36 eV to 2.34 eV, ε₁ is negative for one polarisation and positive for another, and that is the widest of several such stretches. But to count as hyperbolic it has to be larger in size than ε₂ in both, and no such range is 0.05 eV wide. Within that stretch it comes nearest at 2.20 eV, where ε is 4.8 + 24i across c and −3.8 + 20i along c."]}, "run_times": {"this_property": ["r²SCAN single point with independent-particle optics (5 atoms, 512 k-points, 39 empty bands): 4.7 min on 4 vCPUs (AMD EPYC)."]}}